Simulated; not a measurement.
{"material": "amorphous Hf₅₃Sc₂₇Si₁₁Zr₉ oxide", "family": "amorphous high-κ oxides", "design": {"base": "Hf", "second": "Si", "second_percent": 11, "third": "Zr", "third_percent": 9, "fourth": "Sc", "fourth_percent": 27, "nitrogen": 0}, "nominal_atomic_percent": {"Hf": 18.5, "O": 65.1, "Sc": 9.42, "Si": 3.84, "Zr": 3.14}, "method": "One cell of this glass, which learned potentials quenched from the melt and DFT then relaxed. One cell's values scatter about the glass's. Springs kept the hot anions from pairing. So fast a quench leaves more disorder than a real glass has, and the composition may really crystallise or unmix. VASP then calculated the cells in r²SCAN+rVV10 at one k-point, without spin. A cell counts as relaxed if no force is over 0.15 eV/Å. A learned potential proposes how the ions follow a strain or a field, and directions in which it slides are pinned. That can leave one cell's modulus a fifth too high. The moduli are Voigt's averages, an upper bound. Neighbours are counted within 1.32 times the cation's usual distance to its three nearest anions, and their means are over the cations. The mean bond length averages each kind of bond's median. The formation energy is from the elements' crystals and molecules, whose runs had their own cutoff and k-meshes, with no correction. The electrons' responses are plain r²SCAN's. The spectrum is of independent electrons on a finer mesh, with the empty bands raised by HSE06's shift. Tauc's line is fitted where α is 30,000 to 200,000 per cm, and no gap is given where it ends well below the cells' lowest transitions. The index is at 633 nm, from ε∞ in a finite field, with that spectrum's dispersion.", "check_against_measurements": {"summary": "Against measurements on dense films and bulk glasses of oxides and oxynitrides, this method's mean error, and its root-mean-square error in a change, were: density 1% low and 5% (45 cases); Young's modulus 18% low and 21% (29 cases); index 1% high and 3% (34 cases); dielectric constant κ 3% low and 37% (76 cases); Tauc gap 13% low and 23% (31 cases, and 1 with no value). Over amorphous materials of all sorts, they were 1% high and 2% for 50 bond lengths, and 1% high and 13% for 53 coordination numbers. No formation energy or thermal conductivity was compared.", "properties": {"density": {"bar": "met", "least_change_taken_as_resolved": "12%"}, "Young's modulus": {"bar": "missed, with an error in a change of 21% (23% among films), against a bar of 11% and 64% for predicting no change", "least_change_taken_as_resolved": "26%"}, "refractive index": {"bar": "missed, with an error in a change of 4.1% among films, against a bar of 3.5% and 19% for predicting no change", "least_change_taken_as_resolved": "7%"}, "dielectric constant κ": {"bar": "missed, with an error in a change of 37% (45% among films), against a bar of 15% and 90% for predicting no change", "least_change_taken_as_resolved": "57%"}, "Tauc gap": {"bar": "missed, with an error in a change of 23%, against a bar of 9% and 39% for predicting no change", "least_change_taken_as_resolved": "26%"}, "mean bond length": {"bar": "missed, with an error in a change of 2.7% among films, against a bar of 2% and 22% for predicting no change", "least_change_taken_as_resolved": "4%"}, "mean coordination number": {"bar": "missed, with an error in a change of 13% (15% among films), against a bar of 10% and 69% for predicting no change", "least_change_taken_as_resolved": "17%"}}}, "atoms_in_the_cell": {"Hf": 19, "O": 67, "Sc": 10, "Si": 4, "Zr": 3}, "density_g_per_cm3": 6.672, "youngs_modulus_gpa": 118.045, "mean_coordination": 5.833, "mean_bond_length_angstrom": 2.065, "formation_energy_ev_per_atom": -3.625, "bulk_modulus_gpa": 112.632, "shear_modulus_gpa": 44.534, "failures": [], "structure_from_the_learned_potential": {"cubic_cell_side_angstrom": 10.997, "positions_angstrom": {"Hf": [[9.218, 3.921, 6.354], [7.03, 7.143, 6.864], [5.482, 1.797, 8.937], [1.899, 1.113, 3.707], [1.416, 6.484, 8.159], [9.769, 1.238, 1.16], [8.09, 1.168, 3.976], [4.472, 3.812, 0.714], [5.034, 7.39, 0.734], [8.484, 9.068, 4.636], [1.817, 4.286, 5.4], [10.341, 3.933, 3.355], [1.89, 5.756, 1.429], [1.664, 0.233, 9.775], [10.961, 10.3, 6.261], [1.18, 7.595, 4.634], [5.677, 3.745, 5.766], [2.379, 3.431, 9.201], [4.556, 6.738, 8.742]], "O": [[9.887, 7.925, 0.184], [8.002, 5.966, 1.112], [9.723, 3.164, 8.154], [4.511, 8.2, 10.067], [9.851, 3.038, 10.72], [6.867, 6.759, 8.936], [7.071, 10.607, 4.711], [8.603, 8.16, 2.894], [8.91, 5.139, 9.78], [1.395, 6.229, 6.206], [6.313, 3.63, 1.43], [2.017, 3.2, 7.08], [10.793, 4.549, 5.297], [0.539, 4.756, 9.097], [10.318, 8.452, 5.318], [5.187, 10.413, 1.811], [6.058, 5.122, 4.261], [6.706, 0.315, 7.778], [1.342, 3.133, 3.78], [1.956, 5.771, 3.679], [8.258, 0.27, 2.145], [5.08, 5.702, 10.692], [8.355, 0.874, 10.605], [2.942, 10.795, 0.381], [0.041, 5.09, 1.779], [7.268, 7.462, 4.948], [1.624, 9.174, 5.821], [5.461, 7.388, 2.858], [1.247, 6.783, 10.8], [0.625, 7.869, 2.626], [9.386, 10.897, 7.777], [5.189, 7.82, 7.09], [2.391, 4.197, 0.237], [4.887, 2.269, 7.035], [6.946, 3.134, 9.69], [3.554, 1.316, 4.935], [1.143, 9.277, 10.514], [6.354, 2.081, 4.66], [5.712, 5.284, 7.247], [4.008, 10.737, 7.134], [9.146, 5.534, 3.495], [1.011, 0.808, 5.439], [10.832, 0.327, 10.719], [7.363, 3.342, 6.833], [3.3, 7.724, 4.587], [3.185, 7.827, 1.624], [4.399, 3.301, 9.78], [8.988, 2.937, 2.105], [2.841, 7.818, 8.09], [7.798, 9.49, 9.506], [0.865, 2.11, 9.462], [3.879, 5.262, 2.034], [5.444, 0.583, 10.62], [10.896, 7.703, 8.73], [4.777, 9.739, 4.979], [8.509, 5.668, 6.981], [9.523, 10.905, 4.861], [0.276, 1.022, 2.431], [3.985, 1.93, 1.475], [3.207, 1.41, 8.966], [9.16, 2.732, 4.703], [3.032, 5.339, 8.633], [7.919, 9.0, 6.903], [6.801, 8.408, 0.615], [1.115, 10.877, 7.892], [2.521, 10.255, 3.047], [3.809, 4.537, 5.27]], "Sc": [[2.63, 1.187, 6.875], [1.814, 9.244, 1.476], [7.308, 6.401, 3.237], [8.031, 7.499, 10.384], [3.585, 8.916, 6.472], [4.297, 9.164, 3.25], [7.233, 4.683, 8.459], [9.832, 1.281, 9.237], [7.1, 10.461, 0.388], [9.871, 6.89, 2.018]], "Si": [[10.135, 4.088, 9.483], [0.24, 7.969, 10.28], [4.343, 0.466, 0.88], [7.898, 10.191, 8.039]], "Zr": [[4.164, 6.011, 3.87], [5.387, 0.466, 5.741], [7.968, 3.995, 0.536]]}}, "structure_relaxed_by_dft": {"cubic_cell_side_angstrom": 10.966, "positions_angstrom": {"Hf": [[9.207, 3.923, 6.293], [7.033, 7.136, 6.858], [5.432, 1.757, 8.894], [1.932, 1.17, 3.685], [1.413, 6.482, 8.135], [9.664, 1.275, 1.149], [8.059, 1.155, 3.93], [4.401, 3.784, 0.688], [5.047, 7.242, 0.773], [8.476, 9.019, 4.607], [1.845, 4.311, 5.398], [10.407, 3.68, 3.293], [1.891, 5.767, 1.472], [1.649, 0.223, 9.724], [10.94, 10.288, 6.209], [1.188, 7.584, 4.607], [5.66, 3.731, 5.739], [2.348, 3.427, 9.17], [4.55, 6.708, 8.713]], "O": [[9.833, 7.836, 0.207], [7.872, 5.945, 1.121], [9.652, 3.209, 8.143], [4.441, 8.089, 10.111], [9.798, 3.056, 10.707], [6.84, 6.746, 8.907], [7.066, 10.558, 4.712], [8.635, 8.064, 2.895], [8.85, 5.162, 9.776], [1.341, 6.229, 6.177], [6.213, 3.546, 1.444], [2.024, 3.199, 7.064], [10.798, 4.45, 5.197], [0.526, 4.765, 9.092], [10.316, 8.421, 5.292], [5.157, 10.411, 1.826], [6.056, 5.07, 4.227], [6.699, 0.305, 7.747], [1.54, 3.194, 3.753], [2.016, 5.779, 3.668], [8.236, 0.18, 2.116], [5.136, 5.598, 10.604], [8.318, 0.888, 10.551], [2.939, 10.693, 0.322], [0.086, 4.982, 1.804], [7.259, 7.427, 4.937], [1.644, 9.208, 5.728], [5.475, 7.391, 2.879], [1.252, 6.8, 10.798], [0.658, 7.745, 2.57], [9.379, 10.897, 7.765], [5.18, 7.81, 7.065], [2.365, 4.203, 0.238], [4.865, 2.26, 6.997], [6.897, 3.097, 9.64], [3.534, 1.332, 4.9], [1.056, 9.265, 10.433], [6.336, 2.061, 4.636], [5.711, 5.271, 7.221], [4.027, 10.725, 7.134], [9.126, 5.372, 3.447], [1.004, 0.855, 5.399], [10.852, 0.395, 10.79], [7.356, 3.34, 6.782], [3.307, 7.715, 4.597], [3.21, 7.804, 1.654], [4.357, 3.267, 9.737], [8.789, 2.908, 2.098], [2.824, 7.812, 8.054], [7.797, 9.458, 9.488], [0.827, 2.093, 9.373], [3.933, 5.33, 1.967], [5.414, 0.58, 10.595], [10.814, 7.644, 8.698], [4.712, 9.772, 4.923], [8.505, 5.662, 6.945], [9.51, 10.864, 4.812], [0.066, 1.541, 2.611], [3.863, 1.896, 1.46], [3.181, 1.395, 8.935], [9.133, 2.668, 4.699], [3.018, 5.327, 8.6], [7.941, 8.974, 6.887], [6.741, 8.376, 0.61], [1.13, 10.825, 7.838], [2.392, 10.261, 2.948], [3.824, 4.592, 5.307]], "Sc": [[2.618, 1.187, 6.836], [1.811, 9.147, 1.385], [7.338, 6.322, 3.259], [7.99, 7.447, 10.374], [3.584, 8.91, 6.447], [4.253, 9.147, 3.21], [7.22, 4.652, 8.422], [9.811, 1.32, 9.216], [7.064, 10.403, 0.391], [9.851, 6.74, 2.031]], "Si": [[10.077, 4.118, 9.479], [0.188, 7.925, 10.246], [4.3, 0.449, 0.865], [7.903, 10.166, 8.023]], "Zr": [[4.183, 6.02, 3.865], [5.416, 0.465, 5.734], [7.845, 3.968, 0.542]]}}, "run_times": ["melt and quench on the learned potential PET-MAD-S 1.6 (with VASP's single points, to correct its pressure), 6 runs (98 to 103 atoms): 5,560 to 14,173 s each on 4 vCPUs (AMD EPYC).", "r²SCAN+rVV10 relaxation in VASP, 6 runs (98 to 103 atoms): 324 to 879 s each on 16 vCPUs (AMD EPYC, Intel Xeon).", "r²SCAN response to a field in VASP, 4 runs (98 to 103 atoms): 1,963 to 2,971 s each on 16 vCPUs (AMD EPYC).", "r²SCAN+rVV10 force constants in VASP, 4 runs (98 to 103 atoms): 555 to 970 s each on 16 vCPUs (AMD EPYC, Intel Xeon).", "r²SCAN+rVV10 elastic constants in VASP, with no result: 1,786 s on 16 vCPUs (AMD EPYC).", "HSE06 levels in VASP, 4 runs (98 to 103 atoms): 252 to 383 s each on 16 vCPUs (AMD EPYC).", "r²SCAN optical spectrum in VASP, 4 runs (98 to 103 atoms): 527 to 1,018 s each on 16 vCPUs (AMD EPYC, Intel Xeon).", "r²SCAN+rVV10 elastic constants in VASP, 5 runs (98 to 103 atoms): 860 to 3,329 s each on 16 vCPUs (AMD EPYC, Intel Xeon)."]}